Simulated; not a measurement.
{"formula": "Y5Si4", "space_group": "Pnma", "property": "phonon-limited electrical resistivity", "method": {"name": "An attempt at harmonic phonons and their coupling to each spin's electrons by linear response in PBEsol, without spin–orbit coupling", "program": "dft", "known_error": "It leaves out magnons and disorder of the spins, and in our tests it gave 0.24 to 0.79 times the measured resistivities of seven magnets that are ordered at 300 K, and Fe's current a polarisation of 21%, against 77% measured in a film (arXiv:2412.20531)."}, "notes": ["It's in PBEsol since the DFT code's linear response in r²SCAN doesn't take magnets."], "caution": "The crystal's structure or ground state is in some doubt; see the notes after the results.", "structure": {"cell": {"a": 7.468, "b": 14.657, "c": 7.683}, "sites": [["Y", "4c", 0.1411, 0.25, 0.0099], ["Y", "8d", 0.0333, 0.598, 0.6835], ["Y", "8d", 0.1862, 0.622, 0.1788], ["Si", "4c", 0.0173, 0.25, 0.6012], ["Si", "4c", 0.2561, 0.25, 0.375], ["Si", "8d", 0.1406, 0.0416, 0.9743]], "relaxed_in": "r²SCAN", "starting_structure": "a calculated one from the Materials Project"}, "values": {"resistivity_300K_microohm_cm": null}, "ground_state": {"method": "r²SCAN", "program": "dft", "energy_above_hull_meV_per_atom": 12, "magnetic_order": "ferromagnetic", "kind_of_order_is_decided_in_this_method": false}, "notes_on_the_results": {"notes": ["No value is given. PBEsol loses its moments, so the response would be of another state than the ground state's. Either state may be the real one.", "The remaining notes are on the crystal's structure and ground state.", "The magnetic order is undecided, since the lowest states are too close to rank with confidence. DFT often gives a metal weak moments that the real one lacks, so this one's may not be real."]}, "run_times": {"this_property": ["PBEsol single point (36 atoms, 18 k-points, spin-polarised): 43 s on 4 vCPUs (AMD EPYC).", "PBEsol single point, 2 runs (36 atoms, 120 k-points): 22 s and 57 s (spin-polarised) on 16 vCPUs (AMD EPYC).", "PBEsol relaxation (36 atoms, 48 k-points, 6 steps): 23 s on 16 vCPUs (AMD EPYC).", "Together these used 30 vCPU-minutes."]}}